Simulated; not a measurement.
{"formula": "Hf2Zr13", "space_group": "P-1", "property": "orbital make-up of the electronic states", "method": {"name": "r²SCAN, with Löwdin's projections of the states", "program": "our DFT code", "known_error": "In our tests on 61 crystals, our DFT code and VASP agreed within 0.05 eV on a centre and 1 point on a share nine times in ten, but another choice of orbitals often changes a share by 10 to 60% of itself, and typically moves a centre by 0.1 eV, or by 0.3 for an early metal's d and 0.7 for a metal's p."}, "notes": ["Our DFT code projects the states on free atoms' orbitals, made orthogonal by Löwdin's method, and our own script averages over energy, so counts and shares are approximate.", "A shell's centre is the mean energy of the middle 80% of its filled states, over all its element's atoms, and its marks are the means around their 10% and 90% points. Its count includes its share of the bonds, so a formally empty shell has one too.", "Energies are from the Fermi level, and states are counted down to −17 eV. A shell may have gaps between its marks, so its centre is a mean and needn't be a level. Weight in a distant band can pull a mark far out, and the centre too.", "Densities of states are of both spins, and are converged to about 5%, except beside narrow peaks and in dips. Those at the Fermi level are averaged over about 0.1 eV, so beside a steep edge they take in its tail.", "The rest of the states lies in shells that aren't named, such as most elements' outer s, or in no orbital, as between the atoms. Most metals' empty p shells aren't projected on, so their neighbours' counts and shares take in part of that weight.", "These states are calculated without spin–orbit coupling, which would split Hf 5d."], "structure": {"cell": {"a": 6, "b": 7.794, "c": 8.113, "alpha": 68.72, "beta": 82.84, "gamma": 80.12}, "sites": [["Hf", "2i", 0.201, 0.7986, 0.4], ["Zr", "1a", 0, 0, 0], ["Zr", "2i", 0.0977, 0.4122, 0.6952], ["Zr", "2i", 0.133, 0.2013, 0.2668], ["Zr", "2i", 0.2351, 0.5892, 0.97], ["Zr", "2i", 0.3312, 0.0015, 0.6645], ["Zr", "2i", 0.4317, 0.4134, 0.3624], ["Zr", "2i", 0.4672, 0.2015, 0.9323]], "relaxed_in": "r²SCAN", "starting_structure": "a calculated one from the Alexandria database"}, "values": {"filled_shells": {"Hf 5d": {"electrons_per_atom": 3.1, "centre_eV": -1.45, "lower_mark_eV": -2.7, "upper_mark_eV": -0.4}, "Zr 4d": {"electrons_per_atom": 3.1, "centre_eV": -1.5, "lower_mark_eV": -2.8, "upper_mark_eV": -0.4}}, "states_at_the_fermi_level_per_eV_per_atom": 0.83, "mean_states_per_eV_per_atom_in_ranges_from_the_fermi_level": {"−1.5 to 0 eV": 1.19, "−0.3 to 0 eV": 0.85, "0 to 0.3 eV": 1.0, "0 to 1.5 eV": 1.36}, "shares_at_the_fermi_level_percent": {"Zr 4d": 77, "Hf 5d": 11, "the rest": 13}, "states_at_the_fermi_level_per_eV_per_atom_of_its_element": {"Hf 5d": 0.66, "Zr 4d": 0.74}}, "ground_state": {"method": "r²SCAN", "program": "our DFT code", "energy_above_hull_meV_per_atom": 37, "magnetic_order": "none"}, "notes_on_the_results": {"notes": ["Within 1.5 eV of the Fermi level the density of states, per eV and atom and averaged over about 0.1 eV, is highest (1.81) at +1.05 eV. Within 1.5 eV of the Fermi level it is lowest (0.82) at −0.05 eV."]}, "run_times": {"this_property": ["Our DFT code, r²SCAN single point with density of states (15 atoms, 150 k-points, 891-point k-mesh for the density of states): 85 s on 16 vCPUs (AMD EPYC)."]}}